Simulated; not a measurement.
{"formula": "AgGaS2", "space_group": "I-42d", "property": "phonon-limited carrier mobility", "of": {"carriers": "electrons"}, "method": {"name": "Iterated Boltzmann equation with all phonons and electron–phonon matrix elements in PBEsol at the structure given, dipoles and quadrupoles included, on bands that our own script fitted to HSE06's, without spin–orbit coupling", "program": "ABINIT 10.8.3, and our DFT code for HSE06's bands", "known_error": "It leaves out defects, dopants and two-phonon scattering, and in our tests on ten mobilities it gave 0.7 to 3.2 times the measured value, and typically 1.7 times."}, "notes": ["The conductivity mass is the harmonic mean over three axes.", "Values without an axis are means over directions.", "The acoustic phonons' share is that of the resistivity's mean over directions, on the coarser mesh of wavevectors.", "The remaining notes are on the crystal's structure and ground state.", "r²SCAN puts Cu's and Ag's filled d levels too high, so such a compound's gap is typically 0.6 to 1.1 eV too narrow, and can close."], "caution": "Some of these results are doubtful; see the notes after them.", "structure": {"cell": {"a": 5.756, "c": 10.392}, "sites": [["Ag", "4a", 0, 0, 0], ["Ga", "4b", 0, 0, 0.5], ["S", "8d", 0.2893, 0.25, 0.125]], "relaxed_in": "r²SCAN", "starting_structure": "a calculated one from the Materials Project"}, "values": {"drift_mobility_300K_cm2_per_V_s": 500, "drift_mobility_by_axis_300K_cm2_per_V_s": {"a": 490, "c": 510}, "weighted_mobility_300K_cm2_per_V_s": 43, "diffusion_coefficient_300K_cm2_per_s": 13, "momentum_relaxation_time_300K_fs": 58, "acoustic_branches_share_of_resistance_to_nearest_5_percent": 5, "conductivity_mass_300K_in_electron_masses": 0.2, "conductivity_mass_by_axis_300K_in_electron_masses": {"a": 0.21, "c": 0.19}, "density_of_states_mass_of_all_valleys_300K_in_electron_masses": 0.19, "effective_density_of_states_300K_1e19_per_cm3": 0.21, "modelled_seebeck_coefficient_at_1e18_per_cm3_300K_microvolt_per_K": -250, "modelled_highest_power_factor_300K_microwatt_per_cm_K2": 5.4, "electronic_permittivity": 6.0, "static_permittivity": 9.0, "highest_phonon_energy_meV": 48}, "measured": ["The measured static permittivity is 8.41, a mean over directions (quoted by Petousis et al., Scientific Data, 2017).", "The measured electronic permittivity is 5.7, a mean over directions (quoted by Ghosh et al., arXiv:2401.16805, 2024).", "A static permittivity can change greatly with temperature where a phonon is soft."], "ground_state": {"method": "r²SCAN", "program": "our DFT code", "energy_above_hull_meV_per_atom": 0, "magnetic_order": "none"}, "notes_on_the_results": {"notes": ["The electrons lie in one valley at Γ.", "The permittivities are PBEsol's, with its gap widened by 1.28 eV, as much as HSE06 widens it between PBEsol's edges. 1/ε∞ − 1/ε₀, together with the polar phonons' energy, sets how strongly those of long wavelength scatter. At shorter wavelengths the scattering keeps more of PBEsol's own screening.", "The Seebeck coefficient and the power factor are from a model with these carriers alone, in which the conductivity is a power of the energy, fitted to the Boltzmann equation's solution. The power factor is the highest within the doping that the model covers, at about 3 × 10¹⁸ per cm³. The model leaves out scattering by dopants, screening by their carriers, and phonon drag. In our tests on 19 samples of seven crystals, within the doping that it covers, it gave 0.3 to 1.4 times the measured Seebeck coefficients, and typically 0.8 times. It gave 1.2 to 6 times four measured power factors. With a third as many wavevectors the power factor is 9% higher.", "With PBEsol's own bands (conductivity mass 0.15 mₑ) and electronic permittivity (7.3), the mobility would be about 2 times as high. With a third as many wavevectors for the carriers, the mobility is 9% higher, so a finer mesh would probably lower it further.", "PBEsol's direct gap at the edge is only 0.97 eV, so it mixes the valence and conduction states too much, which tends to make the mobility too high.", "The remaining notes are on the crystal's structure and ground state.", "The crystal's relaxation began in space group Cc with 8 atoms in the primitive cell, and ended within 0.03 Å of the higher symmetry of space group I-42d."]}, "run_times": {"this_property": ["ABINIT, PBEsol search for band valleys with its ground state (8 atoms): 10 min on 32 vCPUs (AMD EPYC).", "ABINIT, PBEsol DFPT electron–phonon coupling with its ground state and iterative Boltzmann mobilities (8 atoms, 3×3×3 q-mesh, k-meshes up to 68×68×68 near the band edge): 3.2 h on 60 vCPUs (AMD EPYC)."]}}